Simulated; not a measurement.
{"formula": "Ge2Te3", "space_group": "R-3m", "property": "optical response and colour of a metal", "method": {"name": "r²SCAN+rVV10", "program": "dft", "known_error": "In our tests on 21 metals, its reflectance near 633 nm missed the measured one by 4 percentage points in the median, but by 19 to 28 in copper, TiN and AuAl₂, and in an earlier test by 38 in VN."}, "notes": ["The spectrum is that of independent particles, without local fields or spin–orbit coupling. The free electrons' damping isn't calculated, but taken as 0.1 eV. The transitions between bands are smeared by 0.1 eV, and their lifetimes, which would smooth peaks and dips, are left out.", "A reflectance is a flat surface's at normal incidence, and the colour is that of its mirror reflection in daylight. They and ε are means over polarisations. The film is free-standing and has that mean ε, and the sunlight is AM1.5G. The sphere is far smaller than the wavelength, and a value for a range is a mean over photon energy. The dip is the lowest clear local minimum from 390 to 750 nm, and its place is only rough.", "Local fields would change ε most for light polarised perpendicular to its layers.", "The lowest plasmon is taken as the first energy at which ε₁ rises through zero with an ε₂ under 2, or under 5 if that zero is sharp. The strongest peak of energy loss can lie far higher. Over 8 eV ε₁ often grazes zero, so the plasmon can be many eV wide, and another zero could have counted. Its energy hasn't been tested against measurement."], "caution": "The crystal's structure or ground state is in some doubt; see the notes after the results.", "structure": {"cell": {"a": 3.971, "c": 30.276}, "sites": [["Ge", "6c", 0, 0, 0.3952], ["Te", "3a", 0, 0, 0], ["Te", "6c", 0, 0, 0.2194]], "relaxed_in": "r²SCAN+rVV10", "starting_structure": "a calculated one from the Alexandria database"}, "values": {"unscreened_plasma_energy_of_free_electrons_eV": 4.43, "least_unscreened_plasma_energy_over_polarisations_eV": 3.5, "polarisation_of_plasmon_and_onset": "across c", "lowest_plasmon_eV": 17.01, "interband_onset_eV": null, "reflectance_percent": {"450 nm": 55, "550 nm": 41, "633 nm": 43, "650 nm": 43}, "permittivity_at_633_nm": {"ε1": 6.9, "ε2": 14}, "dip_in_reflectance": {"wavelength_nm": 560, "reflectance_percent": 41}, "interband_ε2": {"0.5 eV": 42, "0.75 eV": 29, "1 eV": 18, "1.25 eV": 21, "1.5 eV": 18, "2 eV": 14, "3 eV": 27, "5 eV": 4.7}, "colour_CIELAB": {"L*": 72, "a*": 3, "b*": -12, "C*": 12}, "sunlight_absorbed_by_an_opaque_piece_percent": 46, "daylight_through_a_10_nm_film_percent": 28, "width_of_hyperbolic_range_eV": 0.0, "absorption_of_a_small_sphere_in_water_um2_per_um3": {"400 to 700 nm": 9.2, "700 to 1350 nm": 6.7}, "mean_interband_ε2_from_800_to_2500_nm": 26}, "ground_state": {"method": "r²SCAN+rVV10", "program": "dft", "energy_above_hull_meV_per_atom": 47, "magnetic_order": "none"}, "notes_on_the_results": {"notes": ["The free electrons' plasma energy is 4.43 eV (4.8 across c and 3.5 along c). The plasmon is given for light polarised across c, where the crystal conducts best. That polarisation's ε₁ first rises through zero at 1.71 eV, but with an ε₂ of 13 that is too damped to count as a plasmon. The lowest zero that is sharp, or has little loss, is the plasmon at 17.01 eV.", "Up to 8 eV, the mean ε₂ of the transitions between bands has local peaks of 53 at 0.6 eV, 28 at 3.2 eV and 5.8 at 7.3 eV. For light polarised across c, the ε₂ of the transitions between bands is already over 1 at 0.3 eV, the lowest energy that is looked at, so no onset is given. A clear window, in which it stays under 1 just above the plasmon, is looked for only where the plasmon lies under 5 eV.", "Between 0.5 and 5 eV, a small sphere of it in water absorbs with its most prominent peak at 1.72 eV, where its cross-section for each volume is 11 μm² per μm³ and ε is 0.31 + 13i for the polarisation that absorbs most. By 5 eV that cross-section has risen further, to 91. The sphere's plasmon needs ε₁ near −3.5 and a small ε₂.", "From 0.89 eV to 1.70 eV, ε₁ is negative for one polarisation and positive for another, and that is the widest of several such stretches. But to count as hyperbolic it has to be larger in size than ε₂ in both, and no such range is 0.05 eV wide. Within that stretch it comes nearest at 1.01 eV, where ε is −9.8 + 22i across c and 7.9 + 17i along c.", "The remaining notes are on the crystal's structure and ground state.", "Another structure of this formula, one from Alexandria in space group P-31m, lies 28 meV per atom below the crystal."]}, "run_times": {"this_property": ["r²SCAN+rVV10 single point with independent-particle optics (5 atoms, 578 k-points, 289-point k-mesh for the optics, 78 bands, k·p interpolation between the k-points): 47 s on 4 vCPUs (AMD EPYC)."]}}